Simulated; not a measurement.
{"formula": "La3Pt8Ga", "space_group": "R3m", "property": "relaxed structure and formation energy", "method": {"name": "r²SCAN", "program": "our DFT code", "known_error": "On alloys and other crystals with few anions or none in our tests, it missed measured formation enthalpies by 0.05 eV per atom and volumes by 1.5% on average. Its competing phases and elements may have used any of our builds. Put on one zero, their energies agreed within 0.13 meV per atom in nine of ten, but about one magnetic run in fifty ended in another state."}, "notes": ["The values with spin–orbit coupling rest on a further run, with no atom moved. All the others leave it out. In our tests on six compounds, our DFT code and VASP differed by 0.01 eV per atom on average in the coupling's effect on the formation energy.", "The hull is built from a list of measured and predicted phases of these elements, in the same method. Most of those were relaxed by a learned potential and then loosely by DFT, which in a few left the potential's cell as it was.", "In our tests the cohesive energies of 22 transition metals missed by 0.4 eV per atom on average, and a compound carries its elements' errors in proportion.", "The states at the Fermi level are averaged over about 0.1 eV.", "A label such as La1 counts that element's sites, in the structure's order.", "The formation energy is relative to double hcp La, fcc Pt and α-Ga.", "Our list of phases has no other structure of this formula, so none was compared."], "caution": "Some of these results are doubtful; see the notes after them.", "structure": {"cell": {"a": 5.515, "c": 26.873}, "sites": [["La", "3a", 0, 0, 0], ["La", "3a", 0, 0, 0.1315], ["La", "3a", 0, 0, 0.5248], ["Pt", "3a", 0, 0, 0.3197], ["Pt", "3a", 0, 0, 0.8212], ["Pt", "9b", 0.164, 0.836, 0.4054], ["Pt", "9b", 0.1685, 0.8315, 0.9036], ["Ga", "3a", 0, 0, 0.6631]], "relaxed_in": "r²SCAN", "before_relaxation": {"source": "a guess, made by putting other elements into a known structure and scaling its cell", "space_group": "R3m", "cell": {"a": 5.52, "c": 27.015}, "sites": [["La", "3a", 0, 0, 0], ["La", "3a", 0, 0, 0.1286], ["La", "3a", 0, 0, 0.5126], ["Pt", "3a", 0, 0, 0.3174], ["Pt", "3a", 0, 0, 0.8175], ["Pt", "9b", 0.1655, 0.8345, 0.4023], ["Pt", "9b", 0.1683, 0.8317, 0.8999], ["Ga", "3a", 0, 0, 0.6366]]}}, "values": {"formation_energy_eV_per_atom": -1.027, "energy_above_hull_meV_per_atom": 59, "cohesive_energy_eV_per_atom": 6.03, "band_gap_eV": 0.0, "states_at_fermi_level_per_eV_per_atom": 0.61, "unenhanced_sommerfeld_coefficient_mJ_per_K2_per_mol_of_atoms": 1.44, "density_g_per_cm3": 14.41, "volume_Å3_per_atom": 19.66, "magnetic_order": "none", "formation_energy_with_spin_orbit_eV_per_atom": -0.996, "band_gap_with_spin_orbit_eV": 0.0, "states_at_fermi_level_with_spin_orbit_per_eV_per_atom": 0.55, "dimensions_of_bonding": 3, "is_polar": true, "nearest_neighbours_Å": {"Pt–Ga": 2.6, "Pt–Pt": 2.71, "La–Pt": 3.02}, "neighbours": {"La1": "12 Pt (3 at 3.05, 3 at 3.21 and 6 at 3.37 Å), 3 Ga at 3.19 Å and 1 La at 3.53 Å", "La2": "12 Pt (6 at 3.19 and 6 at 3.24 Å) and 4 La (1 at 3.53 and 3 at 3.57 Å)", "La3": "12 Pt (6 at 3.02, 3 at 3.34 and 3 at 3.57 Å), 3 La at 3.57 Å and 1 Ga at 3.72 Å", "Pt1": "6 Pt (3 at 2.72 and 3 at 2.79 Å), 3 Ga at 3.20 Å and 3 La at 3.21 Å", "Pt2": "6 Pt at 2.74 Å and 6 La (3 at 3.24 and 3 at 3.34 Å) [icosahedron]", "Pt3": "1 Ga at 2.60 Å, 6 Pt at 2.71 to 2.80 Å and 5 La (2 at 3.19, 2 at 3.37 and 1 at 3.57 Å) [icosahedron]", "Pt4": "6 Pt at 2.72 to 2.79 Å and 4 La (2 at 3.02, 1 at 3.05 and 1 at 3.24 Å)", "Ga": "6 Pt (3 at 2.60 and 3 at 3.20 Å) and 4 La (3 at 3.19 and 1 at 3.72 Å)"}, "lowest_mixture_of_other_formulas": [{"formula": "La7Pt16", "space_group": "I-42m", "share_of_atoms": 0.548, "formation_energy_eV_per_atom": -1.148, "structure_is_by_analogy": true}, {"formula": "LaPt4Ga", "space_group": "Cmmm", "share_of_atoms": 0.286, "formation_energy_eV_per_atom": -0.981, "structure_is_by_analogy": true}, {"formula": "La3Pt8Ga3", "space_group": "C2/m", "share_of_atoms": 0.167, "formation_energy_eV_per_atom": -1.066, "structure_is_from": "Alexandria"}], "energy_above_that_mixture_meV_per_atom": 59}, "notes_on_the_results": {"notes": ["DFT reaches this structure both by itself and after a learned potential has taken the relaxation's first steps. No distortion of lower symmetry was looked for, except any that an order of spins or orbitals brings, so the crystal may be unstable against one.", "The crystal's relaxation moved far from the starting structure.", "The relaxed crystal is itself among the listed phases, one from Alexandria.", "No lower state came from starting with parallel spins."]}, "run_times": {"relaxation_and_ground_state": ["The learned potential PET-MAD, first guess at the structure, which DFT may not use (12 atoms): 13 s on 4 vCPUs (Intel Xeon).", "Our DFT code, r²SCAN single point, 6 runs (12 atoms): from 32 s (32 k-points, spin-polarised) to 78 s (196 k-points, spin-polarised, light settings) on 4 vCPUs (Intel Xeon), summing to 5.5 min.", "Our DFT code, r²SCAN relaxation (12 atoms, 196 k-points, 5 steps): 14 s on 16 vCPUs (Intel Xeon).", "Our DFT code, r²SCAN relaxation (12 atoms, 64 k-points, 6 steps): 35 s on 4 vCPUs (Intel Xeon).", "Our DFT code, r²SCAN single point with band energies (12 atoms, 196 k-points, bands at 98 k-points): 31 s on 16 vCPUs (Intel Xeon).", "Our DFT code, r²SCAN single point with density of states (12 atoms, 108 k-points, 864-point k-mesh for the density of states): 17 s on 16 vCPUs (Intel Xeon).", "Our DFT code, r²SCAN+SOC single point with density of states (12 atoms, 108 k-points, 864-point k-mesh for the density of states): 67 s on 16 vCPUs (Intel Xeon).", "Together these used 60 vCPU-minutes."]}}